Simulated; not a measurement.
{"formula": "Zn2TeSe", "space_group": "P3m1", "property": "point defect", "of": {"defect": "Se on Te's site"}, "method": {"name": "r²SCAN+rVV10 supercell at one k-point, searched from several starting structures in PBEsol, corrected for its size, and set against HSE06's band edges", "program": "VASP 6.6.1, with our DFT code for the band edges and the permittivity, and pydefect 0.10.1 for the correction"}, "notes": ["Charges from +2 to −2 were calculated, in a supercell of 48 atoms whose images lie 10.7 Å apart. There, at one mean-value k-point, away from Γ, VASP relaxed 15 defect structures with PBEsol, and then, with r²SCAN+rVV10, the best at each charge that the defect held. A relaxation stops, often at its first step in the second functional, once it is predicted to gain under 4 meV more in the first or 8 meV in the second, and that gain is counted. One that runs out of steps may have up to 50 meV left. The size correction (after Kumagai and Oba) uses a static permittivity of 9.7 to 10.1 by axis.", "An electron that might trap itself beside it wasn't sought. Only the nearest neighbours are listed, so longer bonds may be left out.", "The remaining notes are on the crystal's structure and ground state.", "Without spin–orbit coupling, a narrow gap in r²SCAN+rVV10 of a compound of Sb, Te, Hg or Tl can be too wide as well as too narrow.", "With spin–orbit coupling a gap in r²SCAN+rVV10 is usually too narrow, so it needn't be nearer the real one than the gap without."], "caution": "Some of these results are doubtful; see the notes after them.", "values": {"host_band_gap_eV": 1.5, "stable_charges": [0], "transition_levels": [], "formation_energy_with_fermi_level_at_valence_band_top_eV": {"0": -0.08}, "formation_energy_with_fermi_level_in_mid_gap_eV": -0.08, "growth_for_these_energies": {"favours_the_defect": "most", "chemical_potentials_from_elements_at_0_K_eV": {"Se": -1.66, "Te": -1.07}, "in_equilibrium_with": ["the phases into which the crystal would decompose, in its place", "solid ZnSe from the Materials Project", "solid ZnTe from the Materials Project"]}}, "structure": {"cell": {"a": 4.139, "c": 6.809}, "sites": [["Zn", "1a", 0, 0, 0], ["Zn", "1b", "1/3", "2/3", 0.4679], ["Te", "1a", 0, 0, 0.613], ["Se", "1b", "1/3", "2/3", 0.1092]], "relaxed_in": "r²SCAN+rVV10", "starting_structure": "a calculated one from the Alexandria database"}, "ground_state": {"method": "r²SCAN+rVV10", "program": "our DFT code", "energy_above_hull_meV_per_atom": 36, "magnetic_order": "none"}, "notes_on_the_results": {"notes": ["Aligned by the mean electrostatic potential, HSE06's valence-band top lies 0.26 eV below r²SCAN+rVV10's, and its conduction-band bottom 0.26 eV above r²SCAN+rVV10's, whose gap is 0.99 eV with the supercell's settings. These values leave out spin–orbit coupling, which narrows the ground state's gap by 0.26 eV. Unless it is said below, a deep level stays put while those edges move, so its depth changes by that edge's shift.", "The defect is neutral at every Fermi level, with no level in the gap.", "At a charge of 0, it has 4 Zn at 2.44 to 2.52 Å, where Te had 4 Zn at 2.59 to 2.63 Å.", "These energies put the crystal 36 meV per atom above its competing phases of other formulas, so it is taken as level with them, which narrows the chemical potentials' range or fixes them.", "When neutral it costs about nothing, so it mixes freely with the host.", "The remaining notes are on the crystal's structure and ground state.", "Another structure of this formula, one from Alexandria in space group I-42d, lies 22 meV per atom below the crystal."], "on_the_method": {"known_error": "This sort of defect wasn't checked systematically, but donors' levels deeper than 0.1 eV were 0.4 eV from measured ones on average, and anion vacancies' 0.6 eV; formation energies were 0.5 eV off for Schottky and Frenkel pairs, nearly all in halides, and a like calculation of neutral oxygen vacancies was 0.8 eV off."}}, "run_times": {"this_property": ["Our DFT code, r²SCAN single point, 2 runs (4 atoms): 5 s (144 k-points) and 7 s (450 k-points) on 4 vCPUs (AMD EPYC).", "Our DFT code, r²SCAN single point with band energies, 2 runs (4 atoms, 144 k-points): 5 s (bands at 4 k-points) and 9 s (bands at 82 k-points) on 4 vCPUs (AMD EPYC).", "Our DFT code, HSE06 single point (4 atoms, 196 k-points): 19 s on 16 vCPUs (AMD EPYC).", "Our DFT code, r²SCAN single point with band energies (4 atoms, 240 k-points, bands at 4 k-points): 5 s on 4 vCPUs (AMD EPYC).", "Our DFT code, r²SCAN DFPT Γ-point phonons, permittivity and Born charges with their ground state (4 atoms, 288 k-points, 972-point k-mesh for the density and further k-points of its own for the field's response): 25 s on 16 vCPUs (AMD EPYC).", "pydefect, finite-size charge corrections, 12 runs: 2 to 3 s each on 4 vCPUs (AMD EPYC), summing to 27 s.", "Its runs, timed or not, include those on the perfect crystal, and any on an element, but not those behind its hull of competing phases."]}}